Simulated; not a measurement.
{"property": "adsorption energy", "adsorbate": "SiH2(NMe2)2", "adsorbate_name": "bis(dimethylamino)silane", "adsorbate_formula": "C4H14N2Si", "surface": "bare RuAl(110)", "series": ["Adsorption of the dimethylaminosilanes on bare RuAl(110), changing the number of amino groups", "Adsorption of the disubstituted silanes, SiH2X2, on bare RuAl(110), changing the group X", "Adsorption of SiH2(NMe2)2 on bare silicides and aluminides, changing the compound"], "definition": "The energy of the slab with one adsorbate, less those of the relaxed clean slab and the free adsorbate, so that a negative one means binding. It has no zero-point, thermal or spin–orbit term.", "method": "Plane-wave PAW DFT, with a dipole correction and Gaussian smearing of 0.2 eV, extrapolated to none. r²SCAN+rVV10 relaxed the slabs at a cutoff of 570 eV with a shifted 2×2 mesh, and their energies are single points with a Γ-centred 3×3 mesh. rev-vdW-DF2 and vdW-DF2 each relaxed the lowest structure and its references again, with no search of its own (so a looser form may be lower in it) and with the slab scaled to its own lattice, at 510 eV (570 for vdW-DF2). The free adsorbate is in a box, at Γ with 0.01 eV of smearing, relaxed from a conformer that the learned potential OrbMol chose. The DFT code's cutoffs are the middle of a smooth edge, and its single points have its search for lower electronic states. The slab's runs have no spin, though r²SCAN+rVV10 would lower the clean one's free energy at this smearing by 0.04 eV by making it magnetic, which is probably an artefact.", "slab": "The slab was cut from the bulk crystal, with 4 atomic layers. The lowest 2 are held at the bulk's places. Its cell has 32 Ru and 32 Al, and one adsorbate on one side, which is 1.00 per nm².", "search": "The learned potential PET-MAD with D3 and another learned potential proposed poses from 240 starts and 48 further moves. DFT took a few steps in 12 trials, and went on to relax 5. The search was for the whole molecule, and didn't look for its reactions, whose products may lie much lower. Starts were put in contact, so a barrier may lie between the gas and a structure here.", "known_errors": "Against 16 measured energies of NH₃ and small organic molecules on Cu, Ag, Au and Pt, r²SCAN+rVV10 failed our check. It missed them by 0.22 eV on average (31% of their mean), always binding too strongly, and changes between like cases by 0.22 eV (42%). The other methods' errors in the energies were 11% in rev-vdW-DF2, 34% in vdW-DF2 and 55% in RPBE (4 cases). None of those adsorbates had Si. Against the RPA on its own structures, on Cu, Ru, Mo and TiN, r²SCAN+rVV10 bound molecules more strongly by 0.42 eV on average (44%, in 38 cases), and atoms and radicals by 0.45 eV (12%, in 17). rev-vdW-DF2 did so by 21% and 13%. In 70 random cases, two searches that were at least as thorough as this one differed by over 0.05 eV in five (by up to 1.2 eV, or about 50%), and in a sixth only one of them found a minimum with the molecule whole. So a lower structure is missed in a few per cent or more. In 25 cases, 1.3 to 2 times the area moved the energy by 0.02 eV on average (1%), and 0.19 at most. On ten metallic faces two more held layers moved CO's and O's energies by 0.06 eV on average (2%), and by 0.13 at most.", "adsorption_energy_eV": {"r²SCAN+rVV10": -1.94, "rev-vdW-DF2": -1.72, "vdW-DF2": -0.46}, "agreement": "The 3 functionals agree on the sign. They span 1.48 eV, or 76% of r²SCAN+rVV10's value.", "lower_product_from_another_start": {"about": "So in r²SCAN+rVV10 the whole adsorbate is at best metastable. The barrier to this wasn't calculated and may be high, and other products may lie lower.", "binding": "It is split into C4H12N2Si (bonded to the surface's Al and Ru) and 2 × H (bonded to the surface's Ru). Within the adsorbate 2 Si–H bonds opened.", "energy_from_the_same_zero_eV": {"r²SCAN+rVV10": -4.06, "rev-vdW-DF2": -3.66, "vdW-DF2": null}, "why_null": {"vdW-DF2": "It didn't keep this form in that functional. It is split into C4H13N2Si (bonded to the surface's Al and Ru) and H (bonded to the surface's Ru). Within the adsorbate 1 Si–H bond opened."}}, "log10_of_the_desorption_rate_per_s": {"about": "Only an estimate, which takes the binding energy for the barrier. Its prefactor of 1e16 per second is assumed, and could be off by two or three powers of ten. Each 0.1 eV of error in the energy is about another, and r²SCAN+rVV10 mostly binds too strongly, so the true rate is probably higher, and may lie outside the range. A reaction may come first.", "150 °C": {"r²SCAN+rVV10": -7, "range_over_the_functionals": [-7, 11]}, "300 °C": {"r²SCAN+rVV10": -1, "range_over_the_functionals": [-1, 12]}}, "in_r²SCAN+rVV10": {"geometry": {"about": "A bond here is a distance within 0.4 Å of the sum of two covalent radii, or 0.3 Å with H.", "binding": "2 of its N are each bonded to 1 Ru of the surface; its Si is bonded to 2 Ru of the surface.", "bonds_to_the_surface": {"adsorbate N (which had bonds to 2 C and 1 Si) to surface Ru": {"ang": [2.17, 2.17], "bond_index_ICOBI": [0.41, 0.41]}, "adsorbate Si (which had bonds to 2 H and 2 N) to surface Ru": {"ang": [2.62, 2.62], "bond_index_ICOBI": [0.26, 0.26]}}, "height_of_its_lowest_Si_over_the_outermost_Al_and_Ru_ang": 2.33, "its_most_changed_bonds_free_and_adsorbed_ang": {"Si–N": [[1.712, 1.903], [1.712, 1.903]], "C–N": [[1.446, 1.464], [1.446, 1.464], [1.448, 1.464], [1.448, 1.464]]}, "largest_move_in_the_slab_but_for_H_ang": {"Ru": 0.24}, "shortest_distance_to_its_periodic_images_ang": 4.52}, "parts_of_the_energy_eV": {"straining_the_slab": 0.37, "straining_the_adsorbate": 3.11, "between_its_periodic_images_without_the_slab": -0.01, "joining_the_two_in_those_shapes": -5.41}, "rVV10's_term_within_the_whole_eV": -0.76, "bader_charges_e": {"net_on_the_adsorbate's_atoms": -0.33, "at_its_closest_bonds_before_and_after": {"adsorbate N (which had bonds to 2 C and 1 Si)": [-1.54, -1.33], "adsorbate Si (which had bonds to 2 H and 2 N)": [3.02, 2.38], "surface Ru": [-1.84, -1.49]}}, "dipole_of_the_free_adsorbate_debye": 0.91, "work_function_clean_and_covered_eV": [4.82, 3.99], "d_band_centre_of_the_clean_site_from_the_fermi_level_eV": {"Ru": -0.92}, "other_relaxed_structures": [{"binding": "Its Si is bonded to 1 Ru of the surface; 2 of its N are each bonded to 1 Ru of the surface.", "closest_bonds": ["adsorbate Si (which had bonds to 2 H and 2 N) to surface Ru, 2.51 Å", "adsorbate N (which had bonds to 2 C and 1 Si) to surface Ru, 2.16 Å"], "energy_from_the_same_zero_eV": -1.76}, {"binding": "Its Si is bonded to 1 Al and 1 Ru of the surface; 1 of its N is bonded to 1 Ru of the surface; 1 of its N is bonded to 1 Al of the surface.", "closest_bonds": ["adsorbate Si (which had bonds to 2 H and 2 N) to surface Ru, 2.39 Å", "adsorbate N (which had bonds to 2 C and 1 Si) to surface Ru, 2.17 Å"], "energy_from_the_same_zero_eV": -1.6}], "structure": {"about": "In Å, from the slab's nearest atom, with z along the outward normal.", "cell_ang": [[11.907, 0.0, 0.0], [-5.954, 8.42, 0.0], [0.0, 0.0, 27.0]], "adsorbate": ["Si 1.56 -0.02 2.11", "H 1.63 1.31 2.80", "H 1.48 -1.35 2.80", "C 4.18 1.00 2.74", "N 3.46 -0.13 2.14", "C 4.02 -1.36 2.71", "H 3.73 1.94 2.44", "H 4.15 0.93 3.83", "H 5.23 0.99 2.42", "H 3.96 -1.32 3.81", "H 3.47 -2.24 2.37", "H 5.07 -1.47 2.43", "C -0.90 1.31 2.72", "N -0.34 0.09 2.14", "C -1.06 -1.04 2.74", "H -0.84 1.28 3.81", "H -0.36 2.19 2.37", "H -1.96 1.43 2.43", "H -0.61 -1.99 2.44", "H -2.11 -1.04 2.42", "H -1.03 -0.97 3.83"], "nearest_atoms_of_the_slab": ["Ru 0.00 0.00 0.00", "Ru 3.11 -0.04 0.00", "Al -1.43 -2.14 -0.28", "Al 4.54 2.11 -0.28", "Al 4.55 -2.16 -0.28", "Al -1.44 2.12 -0.28", "Ru 6.02 -0.02 -0.25", "Ru -2.90 -0.01 -0.25", "Al 1.54 -2.08 -0.22", "Al 1.57 2.04 -0.22", "Ru 3.02 -4.22 -0.26", "Ru 0.10 4.19 -0.26", "Ru 0.08 -4.23 -0.25", "Ru 3.03 4.19 -0.25", "Al -4.39 -2.11 -0.24", "Al 7.51 2.08 -0.24"]}}, "as_the_other_functionals_relaxed_it": {"rev-vdW-DF2": {"lattice_longer_by_percent": 0.5, "bond_from_its_N_to_Ru_ang": 2.18}, "vdW-DF2": {"lattice_longer_by_percent": 2.7, "bond_from_its_N_to_Ru_ang": 2.27}}, "orbital_levels_from_the_vacuum_eV": {"about": "An empty level within 1.2 eV of the vacuum is left out.", "r²SCAN+rVV10": {"free_adsorbate": {"highest_filled": -5.19}}}, "runs_below": "They are those on the slab with its adsorbate, and any that ran out of memory. The references' had like inputs, and are left out with their warnings. The first steps were stopped after six on purpose, which the DFT code can call a failure.", "run_times": ["relaxations with a learned potential, and not DFT (85 atoms): 40 s on one shared H100.", "search for poses with the learned potential PET-MAD-S 1.6.0 and D3 (85 atoms): 1,236 s on 16 vCPUs (AMD EPYC).", "r²SCAN+rVV10 first steps from several poses in the DFT code, 4 runs (85 atoms): 100 to 750 s each on 8 vCPUs (AMD EPYC).", "r²SCAN+rVV10 relaxation, 4 runs (85 atoms): 104 to 431 s each on 8 vCPUs (AMD EPYC, Intel Xeon).", "r²SCAN+rVV10 single point, 4 runs (85 atoms): 247 to 455 s each on 8 vCPUs (AMD EPYC, Intel Xeon).", "rev-vdW-DF2 relaxation, 2 runs (85 atoms): 155 to 217 s each on 8 vCPUs (AMD EPYC, Intel Xeon).", "rev-vdW-DF2 single point, 2 runs (85 atoms): 76 to 211 s each on 8 vCPUs (AMD EPYC, Intel Xeon).", "vdW-DF2 relaxation, 2 runs (85 atoms): 319 to 743 s each on 8 vCPUs (Intel Xeon).", "vdW-DF2 single point, 2 runs (85 atoms): 80 to 109 s each on 8 vCPUs (AMD EPYC, Intel Xeon)."]}